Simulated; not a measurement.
{"formula": "La6Ru2Rh", "space_group": "C2/m", "property": "orbital make-up of the electronic states", "method": {"name": "r²SCAN, with Löwdin's projections of the states", "program": "our DFT code", "known_error": "In our tests on 61 crystals, our DFT code and VASP agreed within 0.05 eV on a centre and 1 point on a share nine times in ten, but another choice of orbitals often changes a share by 10 to 60% of itself, and typically moves a centre by 0.1 eV, or by 0.3 for an early metal's d and 0.7 for a metal's p."}, "notes": ["Our DFT code projects the states on free atoms' orbitals, made orthogonal by Löwdin's method, and our own script averages over energy, so counts and shares are approximate."], "caution": "Some of these results are doubtful; see the notes after them.", "structure": {"cell": {"a": 12.2, "b": 4.266, "c": 11.468, "beta": 109.49}, "sites": [["La", "4i", 0.006, 0, 0.2535], ["La", "4i", 0.3297, 0, 0.4166], ["La", "4i", 0.334, 0, 0.9111], ["Ru", "4i", 0.3312, 0, 0.6716], ["Rh", "2a", 0, 0, 0]], "relaxed_in": "r²SCAN", "starting_structure": "a calculated one from the Alexandria database"}, "values": {"filled_shells": null, "shares_at_the_fermi_level_percent": null}, "ground_state": {"method": "r²SCAN", "program": "our DFT code", "energy_above_hull_meV_per_atom": 32, "magnetic_order": "ferromagnetic", "kind_of_order_is_decided_in_this_method": false}, "notes_on_the_results": {"notes": ["A run for this analysis departs from the ground state's: a moment differs by 0.46 μB. So one of the two isn't converged, or they are in different states. For that reason its figures, which follow, don't count as the crystal's values. Filled states per atom, of the shells that this analysis covers, with their centre, and in brackets their mean energies around the 10% and the 90% mark: La 5d, 2.1 electrons at −1.72 eV (−2.98 to −0.37); La 4f, 0.2 electrons at −1.84 eV (−2.74 to −0.51); Ru 4d, 7.4 electrons at −1.99 eV (−2.71 to −1.40); Rh 4d, 8.3 electrons at −2.68 eV (−3.20 to −1.96). Energies are from the Fermi level, and states are counted down to −12 eV, or −17 for La 5d. A shell may have gaps between its marks, and a little weight in a distant band can pull either one far out. The d shell of La is wide enough to take in part of its neighbours' states, so its count can be too high. The f shell of La is empty in the free atom, so what is counted in it is mixed in from other states, and depends much on the projection.", "A run for this analysis departs from the ground state's: a moment differs by 0.46 μB. So one of the two isn't converged, or they are in different states. For that reason its figures, which follow, don't count as the crystal's values. States at the Fermi level, per eV and per atom of each element: La 5d 0.753, La 4f 0.057, Ru 4d 0.161 and Rh 4d 0.093. So the states there are 72% La 5d, 5% La 4f, 5% Ru 4d, 1% Rh 4d and 16% in other orbitals. The d shell of La is wide enough to take in part of its neighbours' states, so its share can be too high. The f shell of La is empty in the free atom, so its share depends much on the projection. All the states, of both spins, per eV and atom: 0.700 at the Fermi level. Below it they average 0.543 over 0.3 eV and 0.742 over 1.5 eV, and above it 1.077 and 1.160. Within 1.5 eV of the Fermi level, and averaged over about 0.1 eV, that density is highest (1.67) at +1.45 eV. It is lowest (0.47) at −0.25 eV.", "The remaining notes are on the crystal's structure and ground state.", "The magnetic order is undecided, since the lowest states are too close to rank with confidence. DFT often gives a metal weak moments that the real one lacks, so this one's may not be real."]}, "run_times": {"this_property": ["Our DFT code, r²SCAN single point with density of states (9 atoms, 9×9×9 k-mesh, 17×17×17 k-mesh for the density of states, spin-polarised): 8.8 min on 16 vCPUs (AMD EPYC).", "Our DFT code, r²SCAN single point with density of states (9 atoms, 14×14×14 k-mesh, 17×17×17 k-mesh for the density of states, spin-polarised): 16 min on 32 vCPUs (AMD EPYC).", "Together these used 11 vCPU-hours."]}}